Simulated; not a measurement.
{"series": "recombinative desorption, as the reaction changes (crystal: Si; face: (001)-2×1; cover of the other sites: none; site: the two atoms of one dimer; top layers: with its top layer of Ge)", "what_changes": "the reaction", "about": "These values are gathered from the members' own records, and the series may have further members that aren't given here. A pair of members is compared in the methods that have both. The methods disagree on it if two put it in opposite orders, each by more than any stated margin, and it's otherwise too close to tell if one is within that margin. Signs are counted likewise. A percentage is null where the mean size is within the margin. Agreement between methods doesn't show that they're right.", "quantities": [{"quantity": "the barrier from the lowest earlier minimum on the surface to the saddle, in eV", "methods_and_checks": ["Plane-wave PAW DFT on slabs in the DFT code, with no zero-point terms. A learned potential proposed the structures, r²SCAN+rVV10 converged them, and any other method is a single point on those. This sort of step missed our check against measurements. Against 6 measured barriers to the desorption of H₂ from Si, Ge and diamond, and of HCl and HBr from Ge, with zero-point terms added and the lowest of our mechanisms for each, r²SCAN+rVV10 was off by 0.33 eV on average (15% of their mean size), and too high in 4. On the same structures the error was 0.34 eV (15%) in HSE06-D3(BJ), 0.43 eV (19%) in rev-vdW-DF2, 0.49 eV (21%) in RPBE. Of 8 differences over 0.3 eV between those cases, r²SCAN+rVV10 had the right sign in 8, and was off by 0.63 eV (39%) on average. Most of the references rest on desorption peaks with an assumed prefactor, and are uncertain by about 15%. The largest misses, on diamond, are each for one mechanism. RPBE has no dispersion term, so can put a state that dispersion binds, as it does a large adsorbed molecule, far too high. The methods' agreement is therefore also counted without it."], "members": [{"member": "Cl* + H* → HCl(g), at the two atoms of one dimer (Ge–Cl and Ge–H)", "r²SCAN+rVV10": 1.65, "HSE06-D3(BJ)": 1.66, "rev-vdW-DF2": 1.44, "RPBE": 1.45}, {"member": "H* + H* → H₂(g), at the two atoms of one dimer (Ge–H and Ge–H)", "note": "Its own record lists a doubt.", "r²SCAN+rVV10": 2.01, "HSE06-D3(BJ)": 2.02, "rev-vdW-DF2": 1.78, "RPBE": 1.81}], "agreement": {"margin": 0.03, "all methods but RPBE": {"on_each_member's_sign": {"agree": 2, "disagree": 0}, "on_each_pair's_order": {"agree": 1, "disagree": 0}}, "all methods": {"on_each_member's_sign": {"agree": 2, "disagree": 0}, "on_each_pair's_order": {"agree": 1, "disagree": 0}}, "HSE06-D3(BJ) against r²SCAN+rVV10": {"on_each_member's_sign": {"agree": 2, "disagree": 0}, "on_each_pair's_order": {"agree": 1, "disagree": 0}, "mean_difference": 0.01, "mean_absolute_difference_as_percent_of_the_mean_size": 0.5, "mean_absolute_difference_in_changes_between_members_as_percent_of_their_mean_size": 0.0}, "rev-vdW-DF2 against r²SCAN+rVV10": {"on_each_member's_sign": {"agree": 2, "disagree": 0}, "on_each_pair's_order": {"agree": 1, "disagree": 0}, "mean_difference": -0.22, "mean_absolute_difference_as_percent_of_the_mean_size": 12.0, "mean_absolute_difference_in_changes_between_members_as_percent_of_their_mean_size": 5.6}, "RPBE against r²SCAN+rVV10": {"on_each_member's_sign": {"agree": 2, "disagree": 0}, "on_each_pair's_order": {"agree": 1, "disagree": 0}, "mean_difference": -0.2, "mean_absolute_difference_as_percent_of_the_mean_size": 10.9, "mean_absolute_difference_in_changes_between_members_as_percent_of_their_mean_size": 0.0}}}, {"quantity": "the largest rise on the whole way from the reactants to the products, any desorption included, in eV", "methods_and_checks": ["Plane-wave PAW DFT on slabs in the DFT code, with no zero-point terms. A learned potential proposed the structures, r²SCAN+rVV10 converged them, and any other method is a single point on those. This sort of step missed our check against measurements. Against 6 measured barriers to the desorption of H₂ from Si, Ge and diamond, and of HCl and HBr from Ge, with zero-point terms added and the lowest of our mechanisms for each, r²SCAN+rVV10 was off by 0.33 eV on average (15% of their mean size), and too high in 4. On the same structures the error was 0.34 eV (15%) in HSE06-D3(BJ), 0.43 eV (19%) in rev-vdW-DF2, 0.49 eV (21%) in RPBE. Of 8 differences over 0.3 eV between those cases, r²SCAN+rVV10 had the right sign in 8, and was off by 0.63 eV (39%) on average. Most of the references rest on desorption peaks with an assumed prefactor, and are uncertain by about 15%. The largest misses, on diamond, are each for one mechanism. RPBE has no dispersion term, so can put a state that dispersion binds, as it does a large adsorbed molecule, far too high. The methods' agreement is therefore also counted without it."], "members": [{"member": "Cl* + H* → HCl(g), at the two atoms of one dimer (Ge–Cl and Ge–H)", "r²SCAN+rVV10": 1.96, "HSE06-D3(BJ)": 1.93, "rev-vdW-DF2": 1.66, "RPBE": 1.45}, {"member": "H* + H* → H₂(g), at the two atoms of one dimer (Ge–H and Ge–H)", "note": "Its own record lists a doubt.", "r²SCAN+rVV10": 2.01, "HSE06-D3(BJ)": 2.02, "rev-vdW-DF2": 1.78, "RPBE": 1.81}], "agreement": {"margin": 0.03, "all methods but RPBE": {"on_each_member's_sign": {"agree": 2, "disagree": 0}, "on_each_pair's_order": {"agree": 1, "disagree": 0}}, "all methods": {"on_each_member's_sign": {"agree": 2, "disagree": 0}, "on_each_pair's_order": {"agree": 1, "disagree": 0}}, "HSE06-D3(BJ) against r²SCAN+rVV10": {"on_each_member's_sign": {"agree": 2, "disagree": 0}, "on_each_pair's_order": {"agree": 1, "disagree": 0}, "mean_difference": -0.01, "mean_absolute_difference_as_percent_of_the_mean_size": 1.0, "mean_absolute_difference_in_changes_between_members_as_percent_of_their_mean_size": 80.0}, "rev-vdW-DF2 against r²SCAN+rVV10": {"on_each_member's_sign": {"agree": 2, "disagree": 0}, "on_each_pair's_order": {"agree": 1, "disagree": 0}, "mean_difference": -0.265, "mean_absolute_difference_as_percent_of_the_mean_size": 13.4, "mean_absolute_difference_in_changes_between_members_as_percent_of_their_mean_size": 140.0}, "RPBE against r²SCAN+rVV10": {"on_each_member's_sign": {"agree": 2, "disagree": 0}, "on_each_pair's_order": {"agree": 1, "disagree": 0}, "mean_difference": -0.355, "mean_absolute_difference_as_percent_of_the_mean_size": 17.9, "mean_absolute_difference_in_changes_between_members_as_percent_of_their_mean_size": 620.0}}}, {"quantity": "the reaction energy, in eV", "methods_and_checks": ["Plane-wave PAW DFT on slabs in the DFT code, with no zero-point terms. A learned potential proposed the structures, r²SCAN+rVV10 converged them, and any other method is a single point on those. This sort of step missed our check against measurements. Against 6 measured barriers to the desorption of H₂ from Si, Ge and diamond, and of HCl and HBr from Ge, with zero-point terms added and the lowest of our mechanisms for each, r²SCAN+rVV10 was off by 0.33 eV on average (15% of their mean size), and too high in 4. On the same structures the error was 0.34 eV (15%) in HSE06-D3(BJ), 0.43 eV (19%) in rev-vdW-DF2, 0.49 eV (21%) in RPBE. Of 8 differences over 0.3 eV between those cases, r²SCAN+rVV10 had the right sign in 8, and was off by 0.63 eV (39%) on average. Most of the references rest on desorption peaks with an assumed prefactor, and are uncertain by about 15%. The largest misses, on diamond, are each for one mechanism. RPBE has no dispersion term, so can put a state that dispersion binds, as it does a large adsorbed molecule, far too high. The methods' agreement is therefore also counted without it."], "members": [{"member": "Cl* + H* → HCl(g), at the two atoms of one dimer (Ge–Cl and Ge–H)", "r²SCAN+rVV10": 1.96, "HSE06-D3(BJ)": 1.93, "rev-vdW-DF2": 1.66, "RPBE": 1.31}, {"member": "H* + H* → H₂(g), at the two atoms of one dimer (Ge–H and Ge–H)", "note": "Its own record lists a doubt.", "r²SCAN+rVV10": 1.27, "HSE06-D3(BJ)": 1.26, "rev-vdW-DF2": 0.92, "RPBE": 0.76}], "agreement": {"margin": 0.03, "all methods but RPBE": {"on_each_member's_sign": {"agree": 2, "disagree": 0}, "on_each_pair's_order": {"agree": 1, "disagree": 0}}, "all methods": {"on_each_member's_sign": {"agree": 2, "disagree": 0}, "on_each_pair's_order": {"agree": 1, "disagree": 0}}, "HSE06-D3(BJ) against r²SCAN+rVV10": {"on_each_member's_sign": {"agree": 2, "disagree": 0}, "on_each_pair's_order": {"agree": 1, "disagree": 0}, "mean_difference": -0.02, "mean_absolute_difference_as_percent_of_the_mean_size": 1.2, "mean_absolute_difference_in_changes_between_members_as_percent_of_their_mean_size": 2.9}, "rev-vdW-DF2 against r²SCAN+rVV10": {"on_each_member's_sign": {"agree": 2, "disagree": 0}, "on_each_pair's_order": {"agree": 1, "disagree": 0}, "mean_difference": -0.325, "mean_absolute_difference_as_percent_of_the_mean_size": 20.1, "mean_absolute_difference_in_changes_between_members_as_percent_of_their_mean_size": 7.2}, "RPBE against r²SCAN+rVV10": {"on_each_member's_sign": {"agree": 2, "disagree": 0}, "on_each_pair's_order": {"agree": 1, "disagree": 0}, "mean_difference": -0.58, "mean_absolute_difference_as_percent_of_the_mean_size": 35.9, "mean_absolute_difference_in_changes_between_members_as_percent_of_their_mean_size": 20.3}}}]}